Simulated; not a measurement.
{"title": "ClF₃ breaking the Si–O back bond of (*O)₂SiF₂, on amorphous SiO₂ with 4.1 F per nm² (after 1 HF), at site 1", "sort": "cleavage of a back bond", "process": "chemical etching, by neutral molecules or atoms in a vacuum, with no ions, light or solvent", "equation": "(*O)₂SiF₂ + ClF₃(g) → (*O)SiF₃ + *OClF₂", "notation": "A star marks an atom that is bound to the rest of the solid, a dot a dangling bond, and (g) one molecule or atom in the gas.", "surface": "amorphous SiO₂ with 4.1 F per nm². The surface had already been through (*O)₃SiF + HF(g) → (*O)₂SiF₂ + *OH. Each earlier step gave the lowest such product that a search found, whatever its barrier. The values are those of this slab's site 1 alone, and a glass's other sites can differ widely, even with the same formula.", "molecules": ["ClF₃, chlorine trifluoride"], "series": [{"series": "A molecule breaks one of a surface atom's bonds (the proton's relay: none; the surface: amorphous SiO₂ with 4.1 F per nm²; the site: 1; the bond: to *O (a back bond); the atom's end groups: F₂; the atom's bonds to the solid: 2; the earlier steps: 1 × HF)", "what_changes": "the etchant", "here": "ClF₃"}, {"series": "A molecule breaks one of a surface atom's bonds (the etchant: ClF₃; the proton's relay: none; the atom's end groups: F₂; the atom's bonds to the solid: 2; the earlier steps: 1 × HF; the kind of bond: one to the solid)", "what_changes": "the surface and its site", "here": "amorphous SiO₂ with 4.1 F per nm²; site 1; (*O)₂SiF₂; bond to *O (a back bond)"}, {"series": "A molecule breaks one of a surface atom's bonds (the etchant: ClF₃; the proton's relay: none; the surface: amorphous SiO₂ with 4.1 F per nm²; the site: 1; the atom's end groups at first: F; the kind of bond: one to the solid; the earlier steps' gas: HF)", "what_changes": "the number of earlier steps on that atom", "here": "1, (*O)₂SiF₂, bond to *O (a back bond)"}], "method": {"slab": "The slab was cut from a glass that the learned potential PET-MAD-S 1.6 quenched from the melt, and that r²SCAN+rVV10 relaxed to zero stress. Its lower part is held, and the cut bonds there are capped with H or OH. That potential chose which silanols to condense, and annealed the top, and r²SCAN+rVV10 then chose among several forms. F took the place of every silanol's OH, and one Si bears two. For this record DFT relaxed all but the 34 held atoms of the slab's 97 (Si₂₉H₇O₅₄F₇), in a periodic cell of 12.05 by 12.04 Å at 91° (1.45 nm²) that is 25 Å high. The cell's sides and the held atoms' places were set beforehand, with our DFT code, another plane-wave PAW code.", "dft": "Plane-wave PAW DFT in VASP 6.6.1, with a cutoff of 500 eV, the Γ point alone, Gaussian smearing of 0.01 eV and a dipole correction. Each gas is one molecule in a box, at the same cutoff. The PAW datasets are VASP's Cl_h, F_GW_new, H_GW, O_GW_new and Si, whose projectors are applied in real space on slabs. Structures were converged on r²SCAN+rVV10's own forces, to 0.03 eV/Å unless a doubt says otherwise, by our optimiser, in which a learned potential only chooses the next point. Each energy is then a single point from a fresh start, with its total moment held at a whole number. Where a closed shell on a slab had orbitals that polarise easily, or a narrow gap, a start with opposed moments was tried too, and a triplet if that won, if the gap was narrow or, in r²SCAN+rVV10, if one atom had filled and empty levels close together. A molecule with a small gap was tried at other total moments. Other methods began from r²SCAN+rVV10's moments, and on a slab kept an open shell's total. The lowest state is given, and that search can miss a lower one. The values in HSE06-D3(BJ), rev-vdW-DF2 and RPBE are such single points on r²SCAN+rVV10's structures, and not those methods' own minima or saddles. RPBE has no dispersion term, so can put a state that dispersion binds, as it does a large adsorbed molecule, far too high. Short launches in RPBE start each run, seed its spins, and print the charges of r²SCAN+rVV10's orbitals, which they then hold still. Their energies and forces, of which VASP can warn, aren't used. HSE06's exact exchange is on VASP's coarser grid (PRECFOCK = Fast), which by an estimate puts about 1% of such cases off by 0.02 to 0.05 eV, or over 10% of a small value.", "search": "Paths were searched with the potential PET-MAD (PET-MAD-S 1.6, learned from r²SCAN without spin), with D3(BJ) added. From 4 choices of reacting atoms it relaxed 112 poses with the bonds half made, tried to climb from 16 of them to saddles, and drove the bonds from 10 other starts, and found 21 paths, repeats included. 5 of the lowest paths were then tried in DFT. The record gives one that runs downhill from the gas if there is one, and otherwise the lowest, preferring those without side reactions. Each saddle has a negative curvature in DFT, and was followed down on both sides. A lower path, or another reaction altogether, may exist. Any barrier between the gas and the path's start wasn't searched for in DFT. Beside those counts, a second search from 40 new starts, with another learned potential, offered DFT two further paths. Paths that begin after some other reaction were refused. The lowest product was also sought by a second search, from new starts.", "clusters": "A value “on a cluster” is the slab's in HSE06-D3(BJ), plus the named method's less HSE06-D3(BJ)'s on H4ClF5O2Si2, which is cut from each structure around the reacting atoms, with H on its 4 cut bonds. A gas is its own cluster. Those runs are PySCF's, all-electron and scalar-relativistic (X2C), with density fitting and no counterpoise correction. The functionals are in x2c-TZVPPall with added diffuse functions, and the VV10 and rVV10 terms are evaluated on densities that were converged without them. CCSD(T) is on restricted Hartree–Fock orbitals in x2c-TZVPPall, with a frozen core, and without the empty natural orbitals that MP2 and HSE06 hardly fill. MP2 adds those orbitals and the step to x2c-QZVPPall with diffuse functions, without extrapolating. Whatever the cluster leaves out, such as most of a molecule's binding by dispersion, stays the hybrid's. As a test of the cut, the change from r²SCAN+rVV10 to HSE06-D3(BJ) in the barrier differs by 0.05 eV between cluster and slab, or 8% of that value. In six steps of deposition, ωB97M-V's values on a cluster lay a mean 0.07 eV (6%) from its values on the whole slab in our DFT code, mostly binding more, and 0.19 eV (25%) for one adsorption.", "zero_point_terms": "They are harmonic, from the vibrations of 10 atoms at and around the reacting bonds, with all the others held. DFT's are from central differences of 0.03 Å, which soften the turning of an X–H, so that a free H₂'s or HF's reads up to about 200i cm⁻¹. "}, "known_errors": ["Where 17 saddles from the same search were set against experiments, mostly for small molecules on silicon and metals, r²SCAN+rVV10's energy from the gas was off by 0.38 eV on average (70% of their mean size), and too low in 16. Against seven measured activation energies of eliminations from silanes, halodisilanes and germanes in the gas, r²SCAN+rVV10 with zero-point terms was off by 0.18 eV on average (8%), and missed our mark on the changes between like reactions (0.28 eV off, or about 100% of their mean size). On those molecules ωB97M-V (7%) and CCSD(T) (5%) met our marks. The highest step of one atom's removal didn't predict the measured activation energies of eight whole etches of Si and SiO₂, and missed our mark. Three of those, all by halogens or their atoms, had a stage for which no path to a stable product was found, and the other five were off by 0.8 eV on average (about 80%). These checks, and any counts of repeated searches, are from calculations in our DFT code, another code. The quickest 26 of 28 steps that were searched afresh in both codes had the same sort of outcome, though in one a search found only a part of the path. Their r²SCAN+rVV10 barriers and other energies differed by a mean 0.018 eV (under 2%), and by at most 0.05 eV but for two reaction energies (0.13 and 0.28 eV), whose searches probably found different products. The other 2 weren't compared.", "In a random 44 steps with a whole barrier, a harder search from another seed moved that by a mean 0.04 eV (3%), and lowered no highest saddle by over 0.05 eV, but in two it found only a barrier 0.3 or 0.5 eV (5 or 48%) higher. Of eight with a partial or stray path, it lowered one by 1.05 eV (75% of those barriers' mean). Of 11 with no barrier, it gave a saddle in one. ", "Energies are electronic ones, extrapolated to no smearing, with no zero-point, thermal or entropy terms and no spin–orbit coupling. They hold for this slab and coverage, and the slab's size wasn't varied for this case.", "A surface that earlier steps prepared may not be in its lowest form. "], "doubts": ["In this step both of the molecule's halves form new bonds. A step in which one atom is taken and the rest escapes as a radical wasn't searched, and may be easier."], "reacting_bonds": {"mechanism_searched": "The reacting Si atom gains F, and the O atom from which it parts gains ClF₂.", "site_and_mechanism": "directly", "bonds_to_form": ["Si74–F99", "O77–Cl98"], "bonds_to_break": ["F99–Cl98", "Si74–O77"]}, "outcome": "One saddle was found on the path.", "values": [{"quantity": "barrier", "definition": "The energy of the saddle less that of the adsorbed complex. The path itself starts 0.27 eV above the latter, and no barrier between those two was calculated.", "eV": {"r²SCAN+rVV10": 0.66, "CCSD(T) on a cluster": 0.83, "HSE06-D3(BJ)": 0.78, "rev-vdW-DF2": 0.63, "RPBE": 0.89, "ωB97M-V on a cluster": 0.81}, "agreement": "The slab's 3 methods with dispersion span 0.15 eV, or 23% of r²SCAN+rVV10's value.", "zero_point_term_to_add_eV": {"r²SCAN+rVV10": 0.0}}, {"quantity": "saddle's energy from the gas", "definition": "The energy of the saddle less that of the reactants apart. It's negative where the saddle lies below the gas's level.", "eV": {"r²SCAN+rVV10": 0.18, "CCSD(T) on a cluster": 0.53, "HSE06-D3(BJ)": 0.51, "rev-vdW-DF2": 0.26, "RPBE": 1.2, "ωB97M-V on a cluster": 0.51}, "agreement": "The slab's 3 methods with dispersion agree on the sign, and span 0.33 eV, or 183% of r²SCAN+rVV10's value. RPBE, without dispersion, has the same sign as r²SCAN+rVV10.", "zero_point_term_to_add_eV": {"r²SCAN+rVV10": 0.02}}, {"quantity": "reverse barrier", "definition": "The energy of the saddle less that of the path's end.", "eV": {"r²SCAN+rVV10": 0.62, "CCSD(T) on a cluster": 0.87, "HSE06-D3(BJ)": 0.77, "rev-vdW-DF2": 0.59, "RPBE": 0.88, "ωB97M-V on a cluster": 0.78}, "agreement": "The slab's 3 methods with dispersion span 0.18 eV, or 29% of r²SCAN+rVV10's value.", "zero_point_term_to_add_eV": {"r²SCAN+rVV10": 0.0}}, {"quantity": "largest rise", "definition": "Each method's own largest rise from one state to a later one, between the reactants and the products, among the states that it calculated. In r²SCAN+rVV10 it's from the adsorbed complex to the saddle.", "eV": {"r²SCAN+rVV10": 0.66, "CCSD(T) on a cluster": 0.83, "HSE06-D3(BJ)": 0.78, "rev-vdW-DF2": 0.63, "RPBE": 1.2, "ωB97M-V on a cluster": 0.81}, "agreement": "The slab's 3 methods with dispersion span 0.15 eV, or 23% of r²SCAN+rVV10's value.", "zero_point_term_to_add_eV": {"r²SCAN+rVV10": 0.0}}, {"quantity": "adsorption energy", "definition": "The energy of the adsorbed complex less that of the reactants apart. It's negative where the gas binds, before it reacts. Only places near the reacting sites were searched.", "eV": {"r²SCAN+rVV10": -0.48, "CCSD(T) on a cluster": -0.3, "HSE06-D3(BJ)": -0.27, "rev-vdW-DF2": -0.37, "RPBE": 0.31, "ωB97M-V on a cluster": -0.29}, "agreement": "The slab's 3 methods with dispersion agree on the sign, and span 0.21 eV, or 44% of r²SCAN+rVV10's value. RPBE, without dispersion, has the opposite sign to r²SCAN+rVV10.", "zero_point_term_to_add_eV": {"r²SCAN+rVV10": 0.02}}, {"quantity": "reaction energy", "definition": "The energy of the path's end less that of the reactants apart. It's negative where the step releases energy. The product is the minimum in which this path ends, and may not be the lowest.", "eV": {"r²SCAN+rVV10": -0.43, "CCSD(T) on a cluster": -0.34, "HSE06-D3(BJ)": -0.26, "rev-vdW-DF2": -0.33, "RPBE": 0.32, "ωB97M-V on a cluster": -0.27}, "agreement": "The slab's 3 methods with dispersion agree on the sign, and span 0.17 eV, or 40% of r²SCAN+rVV10's value. RPBE, without dispersion, has the opposite sign to r²SCAN+rVV10.", "zero_point_term_to_add_eV": {"r²SCAN+rVV10": 0.02}}, {"quantity": "reaction energy to the lowest product found", "definition": "The same equation's energy, to the lowest product of a separate search over sites and conformers, which a learned potential proposed and DFT relaxed. No path to that product was calculated. This case's series take this value. Its route or site: directly. In it O63 is bonded to Cl98 and Si48; Si74 is bonded to F100, F96, F94 and O77; Cl98 is bonded to O63, F99 and F101; F100 is bonded to Si74.", "eV": {"r²SCAN+rVV10": -1.11, "HSE06-D3(BJ)": -0.86, "rev-vdW-DF2": -0.94, "RPBE": -0.05}, "agreement": "The slab's 3 methods with dispersion agree on the sign, and span 0.25 eV, or 23% of r²SCAN+rVV10's value. RPBE, without dispersion, has the same sign as r²SCAN+rVV10."}], "rate_constants": {"about": "log₁₀ of rates in s⁻¹ over one saddle at one site, by harmonic transition-state theory. Each takes its method's energies, and r²SCAN+rVV10's quantum vibrations of the atoms that the zero-point terms cover, with those under 50 cm⁻¹ raised to that. The spread is that of the methods with dispersion. It isn't the whole error, since tunnelling, other paths, anharmonic motion and the other atoms' entropy are left out. None is given where a barrier is too low for the theory, or from a molecule that the method binds by under 3kT. They haven't been checked against measurements, and aren't rates of growth or etching.", "tables": [{"of": "From the gas over the saddle. It's for a free site and an ideal gas at 1 Torr, and holds while adsorbed molecules mostly desorb again. None is given where they would mostly fill the site.", "rates": [{"celsius": 25, "log10_per_second": {"r²SCAN+rVV10": -3.7, "CCSD(T) on a cluster": -9.5, "HSE06-D3(BJ)": -9.3, "rev-vdW-DF2": -5.0, "RPBE": -21.0, "ωB97M-V on a cluster": -9.3}, "spread_in_decades": 5.8}, {"celsius": 250, "log10_per_second": {"r²SCAN+rVV10": -2.0, "CCSD(T) on a cluster": -5.3, "HSE06-D3(BJ)": -5.2, "rev-vdW-DF2": -2.8, "RPBE": -11.9, "ωB97M-V on a cluster": -5.2}, "spread_in_decades": 3.3}, {"celsius": 600, "log10_per_second": {"r²SCAN+rVV10": -0.9, "CCSD(T) on a cluster": -2.9, "HSE06-D3(BJ)": -2.8, "rev-vdW-DF2": -1.4, "RPBE": -6.8, "ωB97M-V on a cluster": -2.8}, "spread_in_decades": 2.0}]}, {"of": "From the adsorbed complex over the saddle. The molecule can desorb instead, so this doesn't rank gases by how readily they react.", "rates": [{"celsius": 25, "log10_per_second": {"r²SCAN+rVV10": 0.4, "CCSD(T) on a cluster": -2.4, "HSE06-D3(BJ)": -1.7, "rev-vdW-DF2": 0.9, "RPBE": null, "ωB97M-V on a cluster": -2.1}, "spread_in_decades": 3.3}, {"celsius": 250, "log10_per_second": {"r²SCAN+rVV10": 5.1, "CCSD(T) on a cluster": 3.5, "HSE06-D3(BJ)": 3.9, "rev-vdW-DF2": 5.4, "RPBE": null, "ωB97M-V on a cluster": 3.7}, "spread_in_decades": 1.9}, {"celsius": 600, "log10_per_second": {"r²SCAN+rVV10": 7.6, "CCSD(T) on a cluster": 6.6, "HSE06-D3(BJ)": 6.8, "rev-vdW-DF2": 7.8, "RPBE": null, "ωB97M-V on a cluster": 6.7}, "spread_in_decades": 1.2}]}, {"of": "Backwards from the path's end over the saddle.", "rates": [{"celsius": 25, "log10_per_second": {"r²SCAN+rVV10": 1.1, "CCSD(T) on a cluster": -3.1, "HSE06-D3(BJ)": -1.5, "rev-vdW-DF2": 1.5, "RPBE": -3.4, "ωB97M-V on a cluster": -1.7}, "spread_in_decades": 4.6}, {"celsius": 250, "log10_per_second": {"r²SCAN+rVV10": 5.5, "CCSD(T) on a cluster": 3.1, "HSE06-D3(BJ)": 4.0, "rev-vdW-DF2": 5.8, "RPBE": 2.9, "ωB97M-V on a cluster": 3.9}, "spread_in_decades": 2.7}, {"celsius": 600, "log10_per_second": {"r²SCAN+rVV10": 7.9, "CCSD(T) on a cluster": 6.4, "HSE06-D3(BJ)": 7.0, "rev-vdW-DF2": 8.0, "RPBE": 6.3, "ωB97M-V on a cluster": 6.9}, "spread_in_decades": 1.6}]}]}, "states": {"about": "All of these are r²SCAN+rVV10's, unless a key names another method. An atom's number is its place in the cell, and a bonded neighbour is any atom within about 1.3 times the sum of the covalent radii, which at a saddle can be a mere contact. Energies count from the surface before the step, with any arriving gas far away. An imaginary wavenumber is from DFT's curvature along a direction that the optimiser's model gave, so its size is roughly a lower limit. A slab's gap and edges are those of the whole thin slab at its k-points, surface states and underside included, so they aren't the material's own. Where a molecule has no bound empty level, its LUMO is a state of its box. The dipole is the whole cell's, and is positive where its positive end is on top. Bader's charges are from VASP's smooth valence density, in basins that critic2 found, and in tests lay up to 0.23 e from those of our DFT code (about 6% of Si's, and 10% of H's). ", "in_order": [{"state": "the surface before the step", "is": "a minimum", "lengths_Å": {"Si74–O77": 1.6}, "bonded_neighbours_Å": {"Si74": "F96 1.56, F94 1.57, O77 1.60, O63 1.60", "O77": "Si69 1.60, Si74 1.60"}, "bader_charges_e": {"Si74": 3.28, "O77": -1.62}, "gap_eV": {"r²SCAN+rVV10": 6.51, "HSE06-D3(BJ)": 7.67}, "band_edges_from_the_vacuum_eV": {"r²SCAN+rVV10": {"highest_filled": -8.84, "lowest_empty": -2.33}, "HSE06-D3(BJ)": {"highest_filled": -9.83, "lowest_empty": -2.16}}, "dipole_e_Å": -0.88, "angles_deg": {"Si74–O77–Si69": 157}}, {"state": "the arriving gas", "is": "a molecule of ClF₃", "lengths_Å": {"F99–Cl98": 1.72}, "bonded_neighbours_Å": {"Cl98": "F100 1.61, F99 1.72, F101 1.72", "F99": "Cl98 1.72"}, "bader_charges_e": {"Cl98": 1.3, "F99": -0.47}, "homo_lumo_gap_eV": {"r²SCAN+rVV10": 3.45, "HSE06-D3(BJ)": 5.15}}, {"state": "the adsorbed complex", "is": "a minimum off the path, the lowest that was found with the gas whole, which may lie at another site", "energy_eV": -0.48, "lengths_Å": {"F99–Cl98": 1.78, "Cl98–O78": 2.51, "F99–Si74": 2.99}, "bonded_neighbours_Å": {"Si74": "F96 1.56, F94 1.57, O77 1.60, O63 1.61", "O78": "H97 0.97, Si71 1.62", "Cl98": "F100 1.62, F101 1.71, F99 1.78", "F99": "Cl98 1.78"}, "bader_charges_e": {"Si74": 3.28, "O78": -1.45, "Cl98": 1.3, "F99": -0.53, "sum over the atoms from the gas": -0.07}, "gap_eV": {"r²SCAN+rVV10": 3.78, "HSE06-D3(BJ)": 5.45}, "dipole_e_Å": -0.95}, {"state": "the path's start", "is": "a minimum", "energy_eV": -0.21, "lengths_Å": {"Si74–F99": 3.05, "O77–Cl98": 2.84, "F99–Cl98": 1.73, "Si74–O77": 1.62}}, {"state": "the saddle", "is": "a saddle", "energy_eV": 0.18, "lengths_Å": {"Si74–F99": 1.66, "O77–Cl98": 2.05, "F99–Cl98": 2.22, "Si74–O77": 1.92}, "angles_deg": {"Cl98–F99–Si74": 107, "O77–Si74–F99": 81, "F99–Cl98–O77": 66, "Si74–O77–Cl98": 105}, "bonded_neighbours_Å": {"Si74": "F96 1.60, F94 1.63, F99 1.66, O63 1.62, O77 1.92", "O77": "Si69 1.65, Si74 1.92, Cl98 2.05", "Cl98": "F101 1.62, F100 1.67, O77 2.05", "F99": "Si74 1.66"}, "bader_charges_e": {"Si74": 3.29, "O77": -1.37, "Cl98": 1.28, "F99": -0.77, "sum over the atoms from the gas": -0.25}, "gap_eV": {"r²SCAN+rVV10": 2.75, "HSE06-D3(BJ)": 4.15}, "dipole_e_Å": -0.43}, {"state": "the path's end", "is": "a minimum", "energy_eV": -0.43, "lengths_Å": {"Si74–F99": 1.57, "O77–Cl98": 1.8, "F99–Cl98": 2.67, "Si74–O77": 3.19}, "bonded_neighbours_Å": {"Si74": "F96 1.56, F94 1.57, F99 1.57, O63 1.59", "O77": "Si69 1.62, Cl98 1.80", "Cl98": "F101 1.63, F100 1.72, O77 1.80", "F99": "Si74 1.57"}, "bader_charges_e": {"Si74": 3.29, "O77": -1.18, "Cl98": 1.23, "F99": -0.82, "sum over the atoms from the gas": -0.44}, "gap_eV": {"r²SCAN+rVV10": 3.16, "HSE06-D3(BJ)": 4.76}, "dipole_e_Å": -0.95}]}, "structures": {"about": "Positions in Å of the reacting groups and the atoms that hold them, with the vacuum along +z. The minima and saddles are r²SCAN+rVV10's. The slab is periodic in its plane, so two bonded atoms may be printed a cell apart.", "the path's start": "O63 6.74 3.20 13.18; Si69 6.01 -0.43 14.30; Si74 5.45 2.49 13.83; O77 5.84 1.15 14.64; F94 4.55 2.02 12.61; F96 4.62 3.47 14.71; Cl98 7.24 1.74 17.03; F99 6.90 3.30 16.39; F100 8.23 2.44 18.09; F101 7.64 0.21 17.74", "the saddle": "O63 6.79 3.20 13.20; Si69 6.04 -0.45 14.29; Si74 5.43 2.72 13.94; O77 6.10 1.13 14.77; F94 4.73 1.64 12.94; F96 4.31 3.83 13.65; Cl98 6.51 1.68 16.70; F99 5.57 3.29 15.49; F100 6.81 2.30 18.22; F101 7.01 0.20 17.13", "the path's end": "O63 6.79 3.32 13.17; Si69 6.22 -0.76 14.37; Si74 5.36 3.48 13.84; O77 6.59 0.73 14.90; F94 4.42 2.31 13.39; F96 4.70 4.84 13.45; Cl98 6.33 1.23 16.62; F99 5.46 3.45 15.41; F100 6.17 1.65 18.28; F101 6.96 -0.19 17.13"}, "notes_on_the_results": {"doubts": ["This is one patch of 1.5 nm² of one glass, whose sites differ from each other and from other patches'. It has strained small rings, and hollows about 5 Å deep. Its highest filled level lies at its back."]}, "run_times": ["search for the lowest product with the learned potential PET-MAD and D3(BJ), 3 runs (97 to 101 atoms): 373 to 664 s each on 16 vCPUs (AMD EPYC, Intel Xeon).", "relaxations with the learned potential PET-MAD and D3(BJ) (97 atoms): 380 s on 8 vCPUs (AMD EPYC).", "search for the step's paths with the learned potential PET-MAD and D3(BJ) (101 atoms): 2,991 s on 16 vCPUs (AMD EPYC).", "starts for a second search with the learned potential PET-MAD and D3(BJ) (101 atoms): 365 s on 8 vCPUs (AMD EPYC).", "searches for saddles and their ends with a learned potential, and not DFT (101 atoms): 61 s on one shared H100.", "single points on a second search's paths with the learned potential PET-MAD and D3(BJ) (101 atoms): 111 s on 4 vCPUs (AMD EPYC).", "first guesses at the step's saddles with the learned potential PET-MAD and D3(BJ) (101 atoms): 295 s on 16 vCPUs (Intel Xeon).", "relaxations with a learned potential, and not DFT (101 atoms): 23 s on one shared H100.", "checks of the proposed structures with the learned potential PET-MAD and D3(BJ) (101 atoms): 40 s on 8 vCPUs (AMD EPYC).", "single points of a molecule or a capped cluster in HSE06-D3(BJ), ωB97M-V, r²SCAN+rVV10, in a triple-zeta basis, in PySCF, 5 runs (4 to 14 atoms): 24 to 198 s each on 8 vCPUs (AMD EPYC).", "CCSD(T) of a molecule or a capped cluster in a triple-zeta basis, with MP2 in a quadruple-zeta one, in PySCF, 2 runs (4 to 10 atoms): 34 to 195 s each on 8 vCPUs (AMD EPYC).", "CCSD(T) of a molecule or a capped cluster in a triple-zeta basis, with MP2 in a quadruple-zeta one, in PySCF, 3 runs (14 atoms): 1,386 to 1,622 s each on 16 vCPUs (AMD EPYC)."]}